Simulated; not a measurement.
{"formula": "NaClO3", "space_group": "P2_13", "property": "the elastic constants, and the bulk, shear and Young's moduli", "method": {"name": "small strains, starting from the crystal as relaxed in AM05", "program": "VASP 6.6.1", "run_in": "AM05", "as_run": ["VASP strained the relaxed crystal, in AM05."], "in_general": "The cell is strained slightly along each independent direction, its atoms are relaxed, and the elastic constants are read from the stresses, in the ground state's own method and magnetic order. The moduli are Hill's means for a dense polycrystal at 0 K. They say how a perfect crystal gives at first, and nothing of when it yields or breaks. Our DFT code, VASP or ABINIT gives the forces and stresses, and our own scripts fit the constants to them. Outside our DFT code they also relax the atoms, and they correct VASP's stress for its cutoff."}, "notes": ["VASP strained the relaxed crystal, in AM05."], "values": {"bulk_modulus_in_GPa": 21, "shear_modulus_in_GPa": 12, "Young's_modulus_in_GPa": 30}, "structure": {"cell": {"a": 6.693}, "sites": [["Na", "4a", 0.0674, 0.0674, 0.0674], ["Cl", "4a", 0.4185, 0.4185, 0.4185], ["O", "12b", 0.0022, 0.1945, 0.4068]], "relaxed_in": "AM05", "starting_structure": "a measured one from the Crystallography Open Database"}, "notes_on_the_results": {"notes": ["Elastic constants in GPa (atoms relaxed under strains of about 1%): C₁₁ = 39.8, C₁₂ = 11.2, C₄₄ = 10.8.", "A polycrystal, by Hill's mean: bulk modulus 20.7 GPa, shear modulus 12.1 GPa, Young's modulus 30.3 GPa, Poisson's ratio 0.26."]}, "run_times": {"this_calculation": ["The learned potential PET-OMat, finite-difference Hessian to precondition DFT's relaxation, 3 runs (20 atoms): 10 to 14 s each on 4 vCPUs (Intel Xeon), summing to 38 s.", "VASP, AM05 relaxation in a fixed cell for the elastic constants, 3 runs (20 atoms, 54 k-points): from 76 s (2 steps) to 2.6 min (4 steps) on 32 vCPUs (AMD EPYC), summing to 5.5 min.", "Together these used 3.0 vCPU-hours."]}}